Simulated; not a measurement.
{"formula": "Ni2Pd3O8", "space_group": "C2/m", "property": "effective masses", "method": {"name": "r²SCAN+U without spin–orbit coupling or phonons, as the bare bands' conductivity masses, averaged over each edge's carriers at 300 K", "program": "The DFT code and BoltzTraP2 26.3.1", "known_error": "We have no test on magnets, whose masses depend strongly on the functional and the U."}, "notes": ["A carrier's mass is the harmonic mean over directions.", "The distance to the next band is the least at one k-point, among the states within 0.1 eV of the edge.", "The moments are held in their order, which a real crystal may have lost at 300 K. Another order, even of nearly the same energy, can halve or double a heavy mass.", "These masses can depend strongly on the U, and with the same U two codes differed by a quarter in one of our tests. Real carriers in such a crystal may hop as small polarons, which are left out.", "Coordinates of k are in the reciprocal axes of the conventional cell.", "The remaining notes are on the crystal's structure and ground state.", "In our tests on oxides of divalent Mn or Ni, the gap in r²SCAN with a U was mostly too narrow, by up to 1.8 eV.", "r²SCAN+U can choose the wrong magnetic order, or give one to a crystal that really has none."], "caution": "Some of these results are doubtful; see the notes after them.", "structure": {"cell": {"a": 9.408, "b": 5.925, "c": 5.149, "beta": 97.36}, "sites": [["Ni", "4i", 0.2945, 0, 0.9416], ["Pd", "2a", 0, 0, 0], ["Pd", "4h", 0, 0.2526, 0.5], ["O", "4i", 0.1095, 0, 0.3547], ["O", "4i", 0.3865, 0, 0.6247], ["O", "8j", 0.1249, 0.2317, 0.8515]], "relaxed_in": "r²SCAN+U (U = 2.4 eV on Ni)", "starting_structure": "a calculated one from the Alexandria database"}, "values": {"electron_mass_mₑ": 1.4, "electron_masses_by_direction_mₑ": {"at 25° from [101]": 0.71, "at 8° from [10−1]": 2.7, "along b": 2.8}, "electron_density_of_states_mass_mₑ": 5.6, "effective_density_of_conduction_states_at_300_K_per_cm3": 3.3e+20, "conduction_bottom_at": "near k = (1, 0.32, −0.5)", "distance_to_the_next_conduction_band_of_its_spin_eV": 0.43, "hole_mass_mₑ": 3.0, "hole_masses_by_direction_mₑ": {"normal to the ab plane": 1.8, "along a": 3.4, "along b": 6.2}, "hole_density_of_states_mass_mₑ": 3.1, "effective_density_of_valence_states_at_300_K_per_cm3": 1.4e+20, "valence_top_at": "zone-boundary point k = (1, 0, 0)", "distance_to_the_next_valence_band_of_its_spin_eV": 0.12}, "ground_state": {"method": "r²SCAN+U", "program": "dft", "energy_above_hull_meV_per_atom": 35, "magnetic_order": "antiferromagnetic"}, "notes_on_the_results": {"notes": ["HSE06 puts the conduction bottom at zone-boundary point k = (1, 0, −0.5), so the electrons' masses may differ from these.", "The gap of these bands, 1.21 eV, is well under HSE06's, 2.43, but HSE06 can overstate the gaps of such compounds, so either may be the nearer."]}, "run_times": {"this_property": ["r²SCAN+U single point with band energies, 6 runs (13 atoms, 288 k-points, spin-polarised): from 20 s (bands at 1 k-point) to 56 s (bands at 320 k-points) on 16 vCPUs (AMD EPYC), summing to 3.9 min.", "BoltzTraP2, band interpolation and Boltzmann transport (13 atoms, 8 bands, 634 irreducible k-points): 11 s on 4 vCPUs (AMD EPYC).", "Together these used 63 vCPU-minutes."]}}